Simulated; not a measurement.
{"formula": "TlBa2PuO6", "space_group": "C2/m", "property": "magnetic ground state among collinear orders", "method": {"name": "r²SCAN", "program": "dft", "known_error": "On compounds of Ce, Yb and the actinides in our tests, it told rightly whether a magnet has a net moment or is an antiferromagnet in 29 of 41, and gave moments to 30 of 43 that have no magnetic order."}, "notes": ["The moments are spins alone, and a site's is that within a sphere whose radius is about 0.4 of its atom's shortest bond.", "A label such as O1 counts that element's sites, in the structure's order.", "The values with spin–orbit coupling rest on a further run, with no atom moved and the spins started along c. All the others leave it out. A small change in an actinide's spin doesn't show that the coupling matters little.", "A partly filled 5f shell has several states in r²SCAN, and a calculation can end in one that is up to 0.1 eV per atom above the lowest, with another gap and another ranking of the magnetic orders.", "The moments on plutonium are the spins alone, without the orbital moment, which opposes the spin and is usually as large or larger. The real moments on plutonium, and their order, may be quite different, or they may vanish.", "r²SCAN puts the filled 5f levels of plutonium too high and the empty ones too low, so the real gap may be much wider than r²SCAN's, as it was by 1.5 to 2 eV in our tests of three dioxides.", "With spin–orbit coupling a gap in r²SCAN is usually too narrow, so it needn't be nearer the real one than the gap without."], "caution": "Some of these results are doubtful; see the notes after them.", "values": {"magnetic_order": "antiferromagnetic", "kind_of_order_is_decided_in_this_method": true, "net_moment_μB_per_formula_unit": 0.0, "site_moments_μB": {"Pu": [1.21, -1.21], "O1": [0.06, -0.06], "O2": [0.06, -0.06]}, "with_spin_orbit": {"sizes_of_spin_moments_μB": {"Pu": 1.11}}, "without_it_on_the_same_k_points": {"sizes_of_spin_moments_μB": {"Pu": 1.21}}, "list_of_orders": [{"order": "the ground state's order (spins opposed in none of the Pu–Pu pairs at 6.18 Å, none at 6.23 Å and all at 6.46 Å)", "energy_meV_per_magnetic_atom": -4.7}, {"order": "spins opposed in none of the Pu–Pu pairs at 6.18 Å, all at 6.23 Å and all at 6.46 Å", "energy_meV_per_magnetic_atom": -4.0}, {"order": "spins opposed in all of the Pu–Pu pairs at 6.18 Å, half at 6.23 Å and none at 6.46 Å", "energy_meV_per_magnetic_atom": -3.5}, {"order": "spins opposed in all of the Pu–Pu pairs at 6.18 Å, half at 6.23 Å and all at 6.46 Å", "energy_meV_per_magnetic_atom": -1.5}, {"order": "parallel spins", "energy_meV_per_magnetic_atom": 0}]}, "structure": {"cell": {"a": 10.807, "b": 6.184, "c": 6.459, "beta": 123.14}, "sites": [["Tl", "2a", 0, 0, 0], ["Ba", "4i", 0.2467, 0, 0.7319], ["Pu", "2d", 0, 0.5, 0.5], ["O", "4i", 0.299, 0, 0.1868], ["O", "8j", 0.069, 0.2738, 0.3617]], "relaxed_in": "r²SCAN", "starting_structure": "a calculated one from the Alexandria database"}, "ground_state": {"method": "r²SCAN", "program": "dft", "energy_above_hull_meV_per_atom": 34}, "notes_on_the_results": {"notes": ["By their coarse meshes of k-points, the list's energies can be several meV off.", "Spins are parallel out to 6.23 Å, and opposed in all of the Pu–Pu pairs at 6.46 Å and in all at 6.50 Å. The spins form alternating (001) layers, 5.4 Å apart. With its spins parallel, the net moment is 1.00 μB per formula unit, which counts the spin outside the spheres too.", "This is the lowest state found from seven collinear starts. The list's distances and energies, per Pu, are from rougher runs with fewer k-points, on the structure relaxed from parallel spins. With the full k-points, and relaxed only where that promised a gain, this state lies 4.7 meV per Pu below parallel spins. Relaxing this order promised next to no gain, so its structure is the one to which the parallel start relaxed. The list leaves out further states, from −1.5 up."]}}